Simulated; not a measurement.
{"step": "ZrCpCl3* + Al(CH3)2Cl* → ZrCpCl2* + Al(CH3)2Cl2*", "abbreviations": {"Cp": "cyclopentadienyl, C5H5"}, "face": "D0₂₃-ZrAl₃(110)", "about": "Part of a network of reactions for the thermal atomic layer deposition of ZrAl3 on itself. The slab was cut from the crystal at rev-vdW-DF2's lattice (a = 4.007, c = 17.296 Å), and is 8.6 Å thick, with its lowest 57% of atoms held and Al outermost. In rev-vdW-DF2 it had the lowest surface energy of 26 endings of 5 low-index faces that aren't polar, each in its smallest cell, at chemical potentials midway between those of the film's equilibria with its two neighbouring solids. In rev-vdW-DF2's tests of this slab with Cl, CO and an adatom, a finer k-mesh than the energies' moved an energy of adsorption by up to 0.03 eV (1.9%), a wider cell (where the site was the same) by 0.01 eV (0.7%), and more held layers by 0.05 eV (3.6%), where the percentages are of those energies' mean size. The film is taken to be this form of the crystal, though it may grow in another, or be amorphous.", "method": "Plane-wave PAW DFT in our DFT code. rev-vdW-DF2 made the structures and vibrations, from starts that learned potentials proposed, and r²SCAN+rVV10, optB88-vdW and RPBE are single points on those structures. optB88-vdW is close kin to rev-vdW-DF2, so their agreement shows little, and RPBE has no dispersion, so it binds large fragments too weakly. A star marks what is adsorbed. Each fragment is alone in its cell on a clean face, where a film that grows is crowded and rough. Energies are electronic, with no zero-point energy unless they say so. The slab is Al110Zr30, with its lowest 80 atoms held, in a cell of 2.45 nm² by 27.5 Å, with a dipole correction. Its k-mesh is 2×2 shifted for structures and 2×2 shifted for energies, which are extrapolated from a Gaussian smearing of 0.2 eV. Each energy had a search for lower electronic states. rev-vdW-DF2's also tested for a magnet, and the other methods have spin only where it found one. Wavenumbers are with the slab held still, so by the reduced mass the stretch of a bond to one of its atoms is too low, by up to about half where that atom is much the lighter. Reactants and products are each at their lowest found, and apart, from runs that aren't among those timed here. For a metal complex that any cycle doses, a whole silane, H2, O2, O3 and N2O, that is only among the forms in which it lands from the gas. Atoms count as bonded within 1.22 times the sum of their covalent radii plus 0.1 Å, and hollows of different stacking aren't told apart.", "search": "The learned potential PET-MAD began 18 scans and 40 guesses with the bonds half made, and refined the lowest, which it also tried at 24 other places. Another learned potential climbed from 32 copies of the lowest tops. DFT tried 2 of the lowest paths, and a lower one may exist. Moves between sites and conformers are taken to be faster than the step. One calculator jumped between all these structures, which is the likely cause of any warning on its trajectory's energy.", "known_errors": ["Against 15 barriers of small molecules on Ru, Rh, Ir and NiAl, derived from measurements (three are those of functionals that match molecular beams, one of them RPBE), the mean absolute error was 0.41 eV (46% of the mean size) in rev-vdW-DF2, 0.50 (55%) in r²SCAN+rVV10, 0.35 (39%) in optB88-vdW and 0.16 (18%) in RPBE. On average rev-vdW-DF2 put the 7 from the gas 0.56 eV (77%) too low, the 5 splittings on the surface 0.29 eV (31%) too low and the 3 recombinations 0.28 eV (22%) too high. In rev-vdW-DF2, 29 differences between them of over 0.2 eV (0.87 on average) were 58% off, and 86% had the right sign. So rev-vdW-DF2 missed our pass mark (0.2 eV and 25%, with differences under 50% off and 85% right in sign). RPBE met it. Trends between faces are barely tested. No measured case had a halogen, a precursor or a large ligand, or was on Mo or a silicide.", "In all 26 whole reactions that were checked against tabulated enthalpies (of metal halides, carbonyls and RuO₄), all four methods put the way from the gaseous precursor to the film too far uphill, by a mean 1.6 to 1.9 eV a molecule (47% to 57% of the mean size). Their spread doesn't show this error, and how it's shared among the steps is unknown.", "A random 162 steps were searched again on PET-MAD alone, about three times as hard and from another seed. In rev-vdW-DF2 its top was over 0.1 eV lower (about 14% of a typical barrier) in 24, and that much higher in 11. Only 10 of the lower ones were converged saddles that lead to the products, and those were at most 0.5 eV lower.", "As a test of the program alone, VASP made r²SCAN+rVV10 single points on the same structures for 1099 steps of smaller fragments without spin. Its barriers differed from our DFT code's by a mean 0.004 eV (0.6% of their mean size), and by at most 0.03."], "outcome": "The top is a saddle that was converged on DFT's forces, with a negative curvature along its mode. DFT relaxations from its two sides gave the structures before and after it. Those could stop at 0.05 eV/Å, so either may be a shelf and no true minimum.", "top_above_the_reactants_eV": {"r²SCAN+rVV10": 0.99, "optB88-vdW": 0.91, "RPBE": 1.18}, "reaction_energy_eV": {"rev-vdW-DF2": -0.11, "r²SCAN+rVV10": -0.04, "optB88-vdW": -0.22, "RPBE": -0.51, "range": "0.47 eV, 214% of their mean size (0.18 eV without RPBE)", "signs": "agree"}, "rates": {"about": "By transition-state theory, at kT/h over the highest in free energy of the top and the two sides, with no tunnelling, diffusion or count of equivalent paths. Where two fragments meet, a constant is per site, and is to be multiplied by both coverages. The adsorbate's atoms vibrate harmonically on a rigid slab, with imaginary modes and those under 50 cm⁻¹ raised to that, which understates the entropy of what is loosely bound.", "°C": [200, 300, 400], "forward": {"rev-vdW-DF2_zero_point_change_to_the_top_eV": 0.01, "rev-vdW-DF2_prefactor_over_the_top_at_300_°C_per_s": "5.8e+11", "log10_rate_constant_per_s": {"rev-vdW-DF2": [2.1, 3.8, 5.0], "r²SCAN+rVV10": [1.1, 3.0, 4.3], "optB88-vdW": [2.0, 3.7, 4.9], "RPBE": [-1.0, 1.3, 2.8], "range": [3.1, 2.5, 2.2], "range_without_RPBE": [1.0, 0.8, 0.7]}}, "backward": {"rev-vdW-DF2_zero_point_change_to_the_top_eV": 0.0, "rev-vdW-DF2_prefactor_over_the_top_at_300_°C_per_s": "5.4e+10", "log10_rate_constant_per_s": {"rev-vdW-DF2": [0.1, 1.9, 3.2], "r²SCAN+rVV10": [-0.2, 1.7, 3.0], "optB88-vdW": [-1.3, 0.8, 2.3], "RPBE": [-7.2, -4.1, -1.9], "range": [7.3, 6.0, 5.1], "range_without_RPBE": [1.4, 1.1, 0.9]}}}, "in_rev-vdW-DF2": {"apart": {"ZrCpCl3*": "Zr to 4 Al and 1 Zr; Cl to 1 Al (×3)", "Al(CH3)2Cl*": "Al to 3 Al and 1 Zr; C to 1 Al; Cl to 1 Al", "Al(CH3)2Cl2*": "Cl to 1 Al (×2)", "ZrCpCl2*": "Zr to 5 Al; Cl to 1 Al (×2)"}, "along_the_path": {"before": {"eV_against_the_top_on_the_structures_mesh": -0.45, "parting_Zr1–Cl14_Å": 2.74, "forming_Cl14–Al15_Å": 4.72, "bonded": "Zr to 3 Al; Cl to 1 Al (×4); Al to 2 Al and 1 Zr; C to 1 Al"}, "top": {"eV_against_the_top_on_the_structures_mesh": 0.0, "parting_Zr1–Cl14_Å": 3.62, "forming_Cl14–Al15_Å": 3.35, "bonded": "Zr to 5 Al; Cl to 1 Al and 1 Zr; Cl to 1 Al (×2); Cl to 2 Al; Al to 3 Al and 1 Zr; C to 1 Al"}, "after": {"eV_against_the_top_on_the_structures_mesh": -0.42, "parting_Zr1–Cl14_Å": 4.06, "forming_Cl14–Al15_Å": 2.37, "bonded": "Zr to 5 Al; Cl to 1 Al and 1 Zr; Cl to 1 Al (×3); Al to 3 Al and 1 Zr; C to 1 Al"}}, "at_the_top": {"bonds_to_the_slab_Å": {"Zr1–Al(s)": [2.87, 2.92, 3.12, 3.16, 3.47], "Cl12–Al(s)": [2.38], "Cl12–Zr(s)": [3.04], "Cl13–Al(s)": [2.31], "Cl14–Al(s)": [2.44, 2.61], "Al15–Al(s)": [2.7, 2.88, 3.08], "Al15–Zr(s)": [2.99], "C16–Al(s)": [2.15], "Cl24–Al(s)": [2.33]}, "own_bonds_Å": {"Zr1–C2": 2.5, "Zr1–C4": 2.52, "C2–C4": 1.42, "Zr1–C6": 2.54, "C4–C6": 1.42, "Zr1–C8": 2.51, "C6–C8": 1.42, "Zr1–C10": 2.5, "C2–C10": 1.42, "C8–C10": 1.43, "Zr1–Cl12": 2.68, "Zr1–Cl13": 2.66, "Al15–C16": 2.27, "Al15–C20": 1.98, "Al15–Cl24": 2.42}, "bader_charge_e": -2.42, "bader_charges_e": {"Zr1": 1.5, "C2": -0.15, "C4": -0.17, "C6": -0.14, "C8": -0.15, "C10": -0.14, "Cl12": -0.82, "Cl13": -0.8, "Cl14": -0.84, "Al15": 1.4, "C16": -0.89, "C20": -0.69, "Cl24": -0.88}, "work_function_eV": {"clean": 4.21, "with_it": 4.17}, "d_band_centre_of_the_bonded_atoms_when_clean_eV": 1.24, "largest_move_of_a_slab_atom_Å": 0.39, "wavenumbers_cm-1": "36i 49 51 67 75 92 93 95 99 105 113 123 138 145 155 166 172 179 180 191 205 211 213 231 243 265 268 280 294 312 378 569 590 595 602 636 662 682 783 790 799 826 829 880 886 1000 1006 1050 1055 1119 1175 1206 1244 1355 1361 1369 1383 1395 1400 1417 1427 2908 2920 2959 2984 3015 3039 3128 3135 3144 3147 3158", "structure_Å": "Zr1 0.00 0.00 1.52; C2 0.02 1.02 3.80; H3 0.97 1.34 4.21; C4 -0.87 1.82 3.03; H5 -0.75 2.87 2.79; C6 -2.00 1.02 2.70; H7 -2.86 1.36 2.12; C8 -1.81 -0.27 3.24; H9 -2.49 -1.12 3.16; C10 -0.56 -0.27 3.94; H11 -0.12 -1.11 4.46; Cl12 2.66 -0.36 1.55; Cl13 0.36 -2.58 2.07; Cl14 1.97 3.00 1.99; Al15 5.28 2.83 1.51; C16 4.80 4.97 2.06; H17 5.07 4.43 2.98; H18 5.46 5.86 2.09; H19 3.76 5.29 2.20; C20 4.98 1.78 3.17; H21 5.34 2.35 4.04; H22 5.59 0.86 3.11; H23 3.94 1.48 3.35; Cl24 7.57 3.35 2.09; Al(s) 0.36 0.19 -1.37; Al(s) 2.79 1.58 0.18; Al(s) 0.28 2.76 0.01; Al(s) -2.02 -1.00 -0.26; Al(s) 0.40 -2.55 -0.24; Zr(s) 2.83 -1.23 -1.35; Zr(s) 5.00 2.26 -1.41; Al(s) 4.90 4.97 -0.09; Al(s) 7.49 3.44 -0.24"}}, "notes": ["Whatever has over nine atoms other than H is in a wider cell than the rest. Each energy is taken against its own cell's clean slab.", "Past the top further bonds part, to give ZrCpCl2* + Al(CH3)2Cl* + Cl*, so the path doesn't end at the equation's products, and any backward rate follows only from detailed balance."], "run_times": ["a search for a fragment's poses with the learned potential PET-MAD (154 atoms): 2,607 s on 16 vCPUs (Intel Xeon).", "a search for a step's saddles with the learned potential PET-MAD (164 atoms): 5,276 s on 16 vCPUs (Intel Xeon).", "rev-vdW-DF2 search for a saddle and its ends in our DFT code, with the learned potential PET-MAD choosing the steps, 2 runs (164 atoms): 1,236 to 3,758 s each on 16 vCPUs (Intel Xeon).", "rev-vdW-DF2 relaxation of a slab in our DFT code (140 atoms): 65 s on 16 vCPUs (AMD EPYC).", "rev-vdW-DF2 single point on a slab in our DFT code, with a search for lower electronic states, 3 runs (140 to 164 atoms): 54 to 1,260 s each on 16 vCPUs (AMD EPYC, Intel Xeon).", "r²SCAN+rVV10 single point on a slab in our DFT code, with a search for lower electronic states, 2 runs (140 to 164 atoms): 318 to 563 s each on 16 vCPUs (Intel Xeon).", "optB88-vdW single point on a slab in our DFT code, with a search for lower electronic states, 2 runs (140 to 164 atoms): 60 to 87 s each on 16 vCPUs (AMD EPYC, Intel Xeon).", "RPBE single point on a slab in our DFT code, with a search for lower electronic states, 2 runs (140 to 164 atoms): 33 to 47 s each on 16 vCPUs (AMD EPYC).", "searches for saddles and their ends with a learned potential, and not DFT (164 atoms): 32 s on one shared H100.", "rev-vdW-DF2 force constants of an adsorbate by finite differences in our DFT code, 4 runs (164 atoms): 1,183 to 1,758 s each on 16 vCPUs (AMD EPYC)."]}